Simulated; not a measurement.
{"formula": "MnPd8Bi2", "space_group": "Immm", "property": "plasma frequency and Fermi velocity", "method": {"name": "r²SCAN", "program": "The DFT code and BoltzTraP2 26.3.1", "known_error": "In our tests on 28 metals, its plasma frequencies missed the measured ones by 13% in the median and were mostly too high, most of all in the magnets Fe and FeSn, at 1.7 and 2.6 times the measured."}, "notes": ["BoltzTraP2 interpolated the bands from 675 irreducible k-points. The sums over the Fermi surface are at 300 K, without spin–orbit coupling. The plasma frequency is Drude's, unscreened. All electrons are taken to have one mean free path λ, which isn't calculated. Correlations that make electrons heavier are left out.", "These are the figures of the magnetic order that is given, and can change much with that order.", "The remaining notes are on the crystal's structure and ground state.", "r²SCAN can give a metal moments that are too large, or that the real one lacks, and can choose the wrong order."], "values": {"plasma_frequency_eV": 3.49, "rms_fermi_velocity_1e5_m_per_s": 4.94, "resistivity_times_mean_free_path_1e-16_ohm_m2": 21.4, "lowest_plasma_frequency_eV": 2.88, "highest_plasma_frequency_eV": 4.19, "resistivity_times_mean_free_path_along_best_axis_1e-16_ohm_m2": 14.8, "resistivity_times_mean_free_path_along_worst_axis_1e-16_ohm_m2": 30.7}, "structure": {"cell": {"a": 4.005, "b": 7.852, "c": 12.096}, "sites": [["Mn", "2a", 0, 0, 0], ["Pd", "4h", 0, 0.2547, 0.5], ["Pd", "4j", 0.5, 0, 0.1607], ["Pd", "8l", 0, 0.2495, 0.1624], ["Bi", "4i", 0, 0, 0.34]], "relaxed_in": "r²SCAN", "starting_structure": "a calculated one from the Alexandria database"}, "ground_state": {"method": "r²SCAN", "program": "dft", "energy_above_hull_meV_per_atom": 15, "magnetic_order": "antiferromagnetic"}, "notes_on_the_results": {"notes": ["The plasma frequency is 4.19 eV along b, 3.27 along a and 2.88 along c, with a root mean square of 3.49. On their own k-mesh, these sums have 0.33 states per eV and atom at the Fermi level.", "The resistivity times λ is 14.8 × 10⁻¹⁶ Ω m² along b, 25.1 along a and 30.7 along c, with a harmonic mean of 21.4."]}, "run_times": {"this_property": ["r²SCAN single point with band energies, 13 runs (22 atoms, 240 k-points, spin-polarised): from 59 s (bands at 48 k-points) to 2.6 min (bands at 160 k-points) on 16 vCPUs (AMD EPYC), summing to 24 min.", "BoltzTraP2, band interpolation and Boltzmann transport, 4 runs (22 atoms): from 6 s (20 bands, 108 irreducible k-points) to 11 s (20 bands, 675 irreducible k-points) on 4 vCPUs (AMD EPYC), summing to 32 s.", "Together these used 6.4 vCPU-hours."]}}